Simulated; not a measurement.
{"material": "ReSi on InAs(110)", "family": "metallic compounds on III–V and II–VI semiconductors", "design": {"semiconductor": "InAs", "face": "(110)", "contact": "ReSi"}, "name": "ReSi on InAs(110)", "semiconductor": "InAs", "semiconductor_face": "(110)", "contact": "ReSi", "contact_structure": "relaxed from COD 4124670", "contact_space_group": "P2_13", "spin": "none, so any magnetic order is left out", "terminating_element": null, "segregated_element": null, "method": "Periodic cells of alternating semiconductor and contact, each with two interfaces and its own orientation of the contact, which takes the strain. The learned potential PET-MAD chose each cell's endings and arrangement. Our DFT code then relaxed all but the semiconductor's middle in r²SCAN (PAW, 480 eV). A barrier joins r²SCAN's Fermi level to the bulk's HSE06 band edges through the electrostatic potential in that middle, with spin–orbit coupling in the valence edge. It and the interface energy are means of the cell's two interfaces. The interface energy is against the bulk semiconductor and the strained contact, whose strain energy is the learned potential's, at the chemical potentials given, which are in the middle of any range that is left free, and against the pure element for any added atoms. That with no reservoir has each cell at the potentials that favour it least, of those that the two crystals allow. A relaxation has settled once its forces are under 0.12 eV/Å and the next step promises under 0.03 eV, or once they are under 0.35 eV/Å and two steps have gained under 0.03 eV.", "check_against_measurements": {"summary": "This method failed its comparison with measurements on such contacts. Against 47 published barriers of cleanly laid contacts on III–V crystals, nearly all pure metals and two on an antimony-covered face, it was 0.30 eV off (root mean square), and 0.19 eV too low on average. The difference between two contacts on one crystal was 0.22 eV off, which is worse than the 0.17 eV of predicting none, though the difference between two semiconductors under one metal did beat that. These compounds, the ordered alloys and interface energies are unchecked. So these values are this method's, and aren't known to be a real contact's.", "properties": {}}, "notes": ["arsenic's chemical potential is against its layers as r²SCAN relaxed them, which lie much further apart than in grey arsenic", "every interface is clean and at 0 K; the search lets the outer 3 to 4 Å of each crystal mix, which for a reactive metal can take up most or all of the contact, as that may be only 11 Å thick", "the search is short and can miss the lowest arrangement, and the barriers have no image lowering or band bending", "the k-mesh is shifted to leave out the zone's centre, so states at a band's very edge aren't sampled; a negative barrier means that the Fermi level lies in the band, and its size is rough", "VASP supplied the band edges' small steps from the k-mesh to the true extrema, and the spin–orbit shift"], "caution": "Some of these results are doubtful; see the notes after them.", "electron_barrier_eV": -0.59, "hole_barrier_eV": 0.84, "hse06_band_gap_eV": 0.25, "interface_energy_J_per_m2": 1.73, "interface_energy_with_no_reservoir_J_per_m2": 1.9, "values_are": "means over the cells", "cells_without_a_result": 0, "barrier_standard_error_eV": 0.1, "barrier_standard_error_is": "from the 0.14 eV by which such a contact's cells usually scatter", "chemical_potentials_against_the_elements_eV": {"In": -0.39, "As": -0.39, "Re": -0.29, "Si": -0.29}, "cells": [{"contact_face": "(110)", "contact_strains_percent": [4.6, 4.6], "area_angstrom2": 105.5, "formula": "As51In48Re51Si54", "electron_barrier_eV": -0.62, "hole_barrier_eV": 0.87, "interface_energy_J_per_m2": 1.71, "rough_electron_barriers_at_the_semiconductors_upper_and_lower_faces_from_the_field_in_its_middle_eV": [-0.74, -0.51], "k_mesh": [4, 2, 1], "largest_force_eV_per_angstrom": 0.154, "relaxation_settled": true, "thickest_mixed_layer_angstrom": 0.0, "contact_atoms": 105, "contact_atoms_over_3.6_angstrom_from_the_semiconductors": 70, "structure_from_the_learned_potential": {"lattice_angstrom": [[8.638, 0.0, 0.0], [0.0, 12.216, 0.0], [-2.125, 3.736, 40.941]], "species": ["Si", "Si", "Si", "Re", "Re", "Re", "Re", "Re", "Re", "Re", "Re", "Re", "Si", "Si", "Si", "Re", "Re", "Re", "Si", "Si", "Si", "Si", "Si", "Si", "Si", "Si", "Si", "Re", "Re", "Re", "As", "As", "As", "As", "In", "As", "As", "In", "In", "In", "As", "In", "In", "In", "As", "As", "In", "As", "As", "In", "As", "In", "As", "In", "As", "In", "In", "As", "In", "As", "In", "As", "In", "As", "In", "As", "In", "As", "In", "As", "In", "As", "In", "As", "In", "As", "In", "As", "In", "As", "In", "As", "In", "As", "In", "As", "In", "As", "In", "As", "In", "As", "In", "As", "In", "As", "In", "As", "In", "As", "In", "As", "In", "As", "In", "As", "In", "In", "In", "As", "As", "As", "As", "In", "In", "In", "As", "As", "In", "As", "In", "As", "In", "As", "As", "In", "As", "In", "As", "Si", "Si", "Si", "Re", "Re", "Re", "Si", "Si", "Si", "Re", "Re", "Re", "Re", "Re", "Re", "Si", "Si", "Re", "Si", "Re", "Re", "Si", "Si", "Si", "Si", "Si", "Si", "Si", "Si", "Si", "Re", "Re", "Re", "Re", "Re", "Re", "Re", "Re", "Re", "Re", "Re", "Re", "Si", "Si", "Si", "Si", "Si", "Si", "Si", "Si", "Si", "Si", "Si", "Si", "Re", "Re", "Re", "Re", "Re", "Re", "Re", "Re", "Re", "Re", "Re", "Re", "Si", "Si", "Si", "Si", "Si", "Si", "Si", "Si", "Si"], "cartesian_positions_angstrom": [[0.051, 12.049, -17.276], [2.935, 7.955, -17.271], [5.797, 3.893, -17.243], [7.908, 9.691, -17.213], [5.046, 1.509, -17.162], [2.177, 5.589, -17.144], [2.155, 10.259, -16.552], [4.985, 9.225, -16.493], [5.019, 6.227, -16.503], [7.873, 2.166, -16.485], [2.09, 1.083, -16.448], [7.846, 5.198, -16.431], [1.192, 3.572, -15.726], [3.997, 11.728, -15.651], [6.943, 7.701, -15.628], [3.739, 3.596, -15.568], [0.837, 7.752, -15.528], [6.531, 11.775, -15.477], [8.662, 10.436, -14.993], [2.984, 6.443, -14.911], [5.87, 2.416, -14.904], [0.122, 0.865, -14.658], [5.975, 5.088, -14.523], [3.019, 9.116, -14.517], [0.413, 5.73, -14.375], [5.819, 9.87, -14.246], [2.861, 1.748, -14.098], [2.054, 11.622, -14.077], [5.044, 7.665, -14.034], [8.105, 3.588, -13.925], [3.423, 4.757, -13.253], [5.788, 0.718, -13.216], [0.816, 9.164, -13.188], [1.635, 3.18, -12.554], [3.866, 11.364, -12.13], [6.588, 7.67, -12.03], [7.441, 1.951, -11.97], [7.698, 5.361, -11.815], [0.63, 12.108, -11.788], [3.856, 7.007, -11.521], [4.328, 4.732, -9.846], [6.598, 9.153, -9.809], [2.349, 8.832, -9.779], [2.107, 3.284, -9.764], [0.227, 10.542, -9.709], [4.382, 10.605, -9.705], [6.417, 3.062, -9.608], [8.536, 4.649, -9.457], [2.16, 1.576, -7.687], [0.065, 12.166, -7.586], [6.429, 7.697, -7.591], [4.342, 6.047, -7.554], [6.485, 1.441, -7.56], [4.282, 12.22, -7.561], [2.193, 7.578, -7.484], [8.588, 6.252, -7.403], [2.16, 3.054, -5.399], [0.0, 10.689, -5.399], [2.16, 9.162, -5.399], [0.0, 4.581, -5.399], [6.478, 3.054, -5.399], [4.319, 10.689, -5.399], [6.478, 9.162, -5.399], [4.319, 4.581, -5.399], [4.319, 6.108, -3.239], [2.16, 1.527, -3.239], [4.319, 12.216, -3.239], [2.16, 7.635, -3.239], [0.0, 6.108, -3.239], [6.478, 1.527, -3.239], [0.0, 12.216, -3.239], [6.478, 7.635, -3.239], [6.478, 9.162, -1.08], [4.319, 4.581, -1.08], [6.478, 3.054, -1.08], [4.319, 10.689, -1.08], [2.16, 9.162, -1.08], [0.0, 4.581, -1.08], [2.16, 3.054, -1.08], [0.0, 10.689, -1.08], [0.0, 0.0, 1.08], [6.478, 7.635, 1.08], [0.0, 6.108, 1.08], [6.478, 1.527, 1.08], [4.319, 0.0, 1.08], [2.16, 7.635, 1.08], [4.319, 6.108, 1.08], [2.16, 1.527, 1.08], [2.16, 3.054, 3.239], [0.0, 10.689, 3.239], [2.16, 9.162, 3.239], [0.0, 4.581, 3.239], [6.478, 3.054, 3.239], [4.319, 10.689, 3.239], [6.478, 9.162, 3.239], [4.319, 4.581, 3.239], [4.319, 6.108, 5.399], [2.16, 1.527, 5.399], [4.319, 0.0, 5.399], [2.16, 7.635, 5.399], [0.0, 6.108, 5.399], [6.478, 1.527, 5.399], [0.0, 0.0, 5.399], [6.478, 7.635, 5.399], [6.447, 9.242, 7.445], [0.011, 4.504, 7.473], [2.091, 9.21, 7.508], [2.185, 3.048, 7.511], [6.488, 3.028, 7.591], [8.614, 10.724, 7.599], [4.273, 10.706, 7.609], [4.322, 4.564, 7.631], [6.5, 7.554, 9.446], [0.058, 5.981, 9.593], [4.199, 6.246, 9.66], [4.442, 0.122, 9.675], [2.241, 1.567, 9.692], [2.029, 7.715, 9.73], [0.155, 12.155, 9.808], [6.666, 1.481, 9.807], [5.777, 8.849, 11.526], [7.97, 4.421, 11.642], [1.997, 2.889, 11.941], [4.652, 11.253, 12.131], [0.71, 10.795, 12.221], [1.212, 7.991, 12.269], [4.126, 6.008, 12.431], [6.648, 1.494, 12.496], [4.619, 3.645, 12.614], [7.367, 6.114, 13.096], [0.756, 0.683, 13.343], [3.594, 8.886, 13.368], [2.772, 11.223, 13.781], [8.646, 3.045, 13.834], [5.586, 7.442, 13.854], [6.622, 9.616, 14.138], [3.657, 1.29, 14.198], [0.886, 5.339, 14.22], [5.565, 11.907, 14.481], [2.839, 6.789, 14.498], [2.926, 3.613, 14.603], [8.52, 7.729, 14.632], [8.582, 10.922, 14.703], [5.836, 3.002, 14.788], [1.77, 9.318, 15.354], [7.587, 1.126, 15.363], [7.067, 5.119, 15.389], [4.622, 5.34, 15.432], [1.499, 1.154, 15.566], [4.318, 9.393, 15.586], [3.662, 11.711, 16.083], [0.834, 3.473, 16.128], [6.548, 7.629, 16.131], [6.582, 10.837, 16.477], [0.795, 6.678, 16.559], [3.739, 2.62, 16.59], [0.768, 11.612, 17.159], [3.617, 7.55, 17.123], [6.519, 3.512, 17.265], [8.589, 9.322, 17.161], [2.797, 5.229, 17.112], [5.752, 1.219, 17.075], [2.834, 9.882, 17.929], [5.712, 5.881, 17.876], [8.63, 1.732, 17.95], [5.728, 8.921, 17.985], [8.547, 4.785, 17.922], [2.866, 0.694, 17.989], [7.217, 11.4, 18.774], [1.468, 7.345, 18.777], [4.332, 3.274, 18.819], [4.767, 11.415, 18.756], [7.636, 7.37, 18.747], [1.861, 3.293, 18.76], [3.708, 5.646, 19.348], [6.587, 1.558, 19.377], [0.824, 9.704, 19.41], [3.702, 8.671, 19.788], [6.572, 4.649, 19.774], [0.834, 0.508, 19.792], [6.529, 9.656, 20.456], [0.762, 5.574, 20.419], [3.646, 1.481, 20.443], [5.756, 7.336, 20.397], [8.613, 3.247, 20.401], [2.867, 11.353, 20.398], [8.668, 7.901, 21.25], [2.898, 3.827, 21.243], [5.791, 11.976, 21.238], [2.85, 6.804, 21.262], [5.72, 2.769, 21.265], [8.596, 10.898, 21.292], [4.347, 9.38, 22.016], [7.219, 5.331, 22.006], [1.497, 1.254, 21.986], [1.889, 9.418, 22.064], [4.766, 5.355, 22.062], [7.665, 1.289, 22.033], [0.867, 3.6, 22.648], [3.764, 11.735, 22.636], [6.626, 7.694, 22.66], [0.899, 6.647, 23.099], [3.76, 2.618, 23.125], [6.654, 10.762, 23.132]]}, "structure_relaxed_in_r2scan": {"lattice_angstrom": [[8.638, 0.0, 0.0], [0.0, 12.216, 0.0], [-2.133, 3.726, 40.92]], "species": ["Si", "Si", "Si", "Re", "Re", "Re", "Re", "Re", "Re", "Re", "Re", "Re", "Si", "Si", "Si", "Re", "Re", "Re", "Si", "Si", "Si", "Si", "Si", "Si", "Si", "Si", "Si", "Re", "Re", "Re", "As", "As", "As", "As", "In", "As", "As", "In", "In", "In", "As", "In", "In", "In", "As", "As", "In", "As", "As", "In", "As", "In", "As", "In", "As", "In", "In", "As", "In", "As", "In", "As", "In", "As", "In", "As", "In", "As", "In", "As", "In", "As", "In", "As", "In", "As", "In", "As", "In", "As", "In", "As", "In", "As", "In", "As", "In", "As", "In", "As", "In", "As", "In", "As", "In", "As", "In", "As", "In", "As", "In", "As", "In", "As", "In", "As", "In", "In", "In", "As", "As", "As", "As", "In", "In", "In", "As", "As", "In", "As", "In", "As", "In", "As", "As", "In", "As", "In", "As", "Si", "Si", "Si", "Re", "Re", "Re", "Si", "Si", "Si", "Re", "Re", "Re", "Re", "Re", "Re", "Si", "Si", "Re", "Si", "Re", "Re", "Si", "Si", "Si", "Si", "Si", "Si", "Si", "Si", "Si", "Re", "Re", "Re", "Re", "Re", "Re", "Re", "Re", "Re", "Re", "Re", "Re", "Si", "Si", "Si", "Si", "Si", "Si", "Si", "Si", "Si", "Si", "Si", "Si", "Re", "Re", "Re", "Re", "Re", "Re", "Re", "Re", "Re", "Re", "Re", "Re", "Si", "Si", "Si", "Si", "Si", "Si", "Si", "Si", "Si"], "cartesian_positions_angstrom": [[0.03, 12.083, -17.277], [2.901, 7.906, -17.266], [5.803, 3.818, -17.258], [7.897, 9.78, -17.236], [5.03, 1.459, -17.17], [2.08, 5.532, -17.093], [2.146, 10.218, -16.515], [5.032, 9.175, -16.499], [4.989, 6.135, -16.526], [7.846, 2.141, -16.519], [2.071, 1.075, -16.473], [7.754, 5.245, -16.436], [1.195, 3.488, -15.818], [3.96, 11.706, -15.701], [6.899, 7.642, -15.633], [3.811, 3.508, -15.638], [0.776, 7.788, -15.585], [6.494, 11.72, -15.475], [8.66, 10.394, -15.009], [3.018, 6.398, -14.963], [5.93, 2.41, -14.9], [0.112, 0.891, -14.67], [6.001, 5.081, -14.533], [2.927, 8.979, -14.536], [0.68, 5.616, -14.613], [5.73, 9.862, -14.193], [2.87, 1.738, -14.143], [2.015, 11.638, -14.097], [5.015, 7.624, -14.013], [8.16, 3.594, -13.934], [3.513, 4.755, -13.284], [5.849, 0.707, -13.201], [0.856, 9.104, -13.189], [1.693, 3.156, -12.577], [3.868, 11.392, -12.176], [6.434, 7.632, -11.946], [7.507, 2.001, -11.961], [7.842, 5.456, -11.959], [0.63, 12.124, -11.79], [3.794, 6.915, -11.419], [4.336, 4.709, -9.813], [6.536, 9.209, -9.802], [2.335, 8.833, -9.799], [2.098, 3.278, -9.802], [0.204, 10.528, -9.718], [4.322, 10.647, -9.71], [6.477, 3.078, -9.67], [8.568, 4.719, -9.544], [2.153, 1.59, -7.68], [0.064, 12.162, -7.61], [6.422, 7.706, -7.585], [4.33, 6.061, -7.556], [6.503, 1.478, -7.57], [4.293, 12.246, -7.571], [2.184, 7.594, -7.475], [8.583, 6.241, -7.439], [2.16, 3.054, -5.399], [0.0, 10.689, -5.399], [2.16, 9.162, -5.399], [0.0, 4.581, -5.399], [6.478, 3.054, -5.399], [4.319, 10.689, -5.399], [6.478, 9.162, -5.399], [4.319, 4.581, -5.399], [4.319, 6.108, -3.239], [2.16, 1.527, -3.239], [4.319, 12.216, -3.239], [2.16, 7.635, -3.239], [0.0, 6.108, -3.239], [6.478, 1.527, -3.239], [0.0, 12.216, -3.239], [6.478, 7.635, -3.239], [6.478, 9.162, -1.08], [4.319, 4.581, -1.08], [6.478, 3.054, -1.08], [4.319, 10.689, -1.08], [2.16, 9.162, -1.08], [0.0, 4.581, -1.08], [2.16, 3.054, -1.08], [0.0, 10.689, -1.08], [0.0, 0.0, 1.08], [6.478, 7.635, 1.08], [0.0, 6.108, 1.08], [6.478, 1.527, 1.08], [4.319, 0.0, 1.08], [2.16, 7.635, 1.08], [4.319, 6.108, 1.08], [2.16, 1.527, 1.08], [2.16, 3.054, 3.239], [0.0, 10.689, 3.239], [2.16, 9.162, 3.239], [0.0, 4.581, 3.239], [6.478, 3.054, 3.239], [4.319, 10.689, 3.239], [6.478, 9.162, 3.239], [4.319, 4.581, 3.239], [4.319, 6.108, 5.399], [2.16, 1.527, 5.399], [4.319, 0.0, 5.399], [2.16, 7.635, 5.399], [0.0, 6.108, 5.399], [6.478, 1.527, 5.399], [0.0, 0.0, 5.399], [6.478, 7.635, 5.399], [6.457, 9.234, 7.482], [0.002, 4.507, 7.464], [2.095, 9.204, 7.528], [2.193, 3.066, 7.525], [6.478, 3.022, 7.618], [8.62, 10.735, 7.589], [4.278, 10.71, 7.6], [4.331, 4.597, 7.636], [6.516, 7.542, 9.474], [0.093, 5.966, 9.611], [4.198, 6.264, 9.718], [4.426, 0.123, 9.696], [2.216, 1.564, 9.682], [2.026, 7.728, 9.737], [0.118, 12.158, 9.834], [6.633, 1.509, 9.831], [5.919, 8.854, 11.605], [7.994, 4.413, 11.649], [2.079, 2.784, 11.995], [4.674, 11.248, 12.133], [0.601, 10.756, 12.198], [1.227, 8.041, 12.292], [4.132, 5.99, 12.476], [6.668, 1.454, 12.524], [4.684, 3.631, 12.567], [7.396, 6.123, 13.103], [0.77, 0.661, 13.363], [3.594, 8.855, 13.321], [2.701, 11.269, 13.737], [8.636, 3.033, 13.824], [5.599, 7.426, 13.888], [6.572, 9.599, 14.242], [3.604, 1.276, 14.161], [0.926, 5.318, 14.228], [5.512, 11.916, 14.532], [2.866, 6.756, 14.571], [2.963, 3.594, 14.641], [8.52, 7.733, 14.654], [8.509, 10.923, 14.709], [5.875, 2.983, 14.776], [1.725, 9.339, 15.348], [7.565, 1.087, 15.377], [7.137, 5.118, 15.378], [4.681, 5.306, 15.445], [1.428, 1.162, 15.605], [4.22, 9.427, 15.558], [3.595, 11.785, 16.071], [0.874, 3.489, 16.103], [6.573, 7.596, 16.163], [6.56, 10.868, 16.505], [0.822, 6.692, 16.546], [3.756, 2.59, 16.595], [0.77, 11.612, 17.193], [3.669, 7.549, 17.13], [6.578, 3.535, 17.272], [8.572, 9.318, 17.169], [2.821, 5.236, 17.11], [5.8, 1.261, 17.098], [2.806, 9.929, 17.859], [5.72, 5.859, 17.861], [8.623, 1.72, 17.973], [5.727, 8.935, 17.964], [8.623, 4.78, 17.917], [2.87, 0.722, 18.022], [7.244, 11.416, 18.768], [1.488, 7.346, 18.774], [4.354, 3.285, 18.822], [4.774, 11.421, 18.74], [7.628, 7.333, 18.731], [1.878, 3.264, 18.736], [3.696, 5.657, 19.352], [6.552, 1.563, 19.41], [0.802, 9.678, 19.418], [3.674, 8.691, 19.713], [6.594, 4.639, 19.729], [0.838, 0.509, 19.797], [6.548, 9.658, 20.447], [0.779, 5.552, 20.402], [3.651, 1.441, 20.439], [5.738, 7.36, 20.39], [8.593, 3.211, 20.384], [2.837, 11.315, 20.371], [8.619, 7.846, 21.238], [2.842, 3.794, 21.199], [5.747, 11.962, 21.192], [2.861, 6.821, 21.252], [5.689, 2.804, 21.267], [8.605, 10.897, 21.288], [4.291, 9.319, 21.988], [7.171, 5.319, 21.956], [1.467, 1.203, 22.014], [1.829, 9.364, 22.039], [4.73, 5.321, 22.008], [7.636, 1.244, 21.967], [0.826, 3.566, 22.628], [3.743, 11.699, 22.592], [6.568, 7.702, 22.671], [0.874, 6.595, 23.05], [3.694, 2.599, 23.075], [6.618, 10.758, 23.076]]}}, {"contact_face": "(110)", "contact_strains_percent": [4.6, 4.6], "area_angstrom2": 105.5, "formula": "As49In48Re51Si58", "electron_barrier_eV": -0.56, "hole_barrier_eV": 0.81, "interface_energy_J_per_m2": 1.75, "rough_electron_barriers_at_the_semiconductors_upper_and_lower_faces_from_the_field_in_its_middle_eV": [-0.7, -0.41], "k_mesh": [4, 2, 1], "largest_force_eV_per_angstrom": 0.218, "relaxation_settled": true, "thickest_mixed_layer_angstrom": 1.1, "contact_atoms": 109, "contact_atoms_over_3.6_angstrom_from_the_semiconductors": 75, "structure_from_the_learned_potential": {"lattice_angstrom": [[8.638, 0.0, 0.0], [0.0, 12.216, 0.0], [1.876, 5.717, 41.281]], "species": ["Si", "Si", "Si", "Si", "Re", "Re", "Re", "Si", "Si", "Re", "Re", "Re", "Re", "Re", "Re", "Si", "Si", "Si", "Re", "Re", "Re", "Si", "Si", "Si", "Si", "Si", "Si", "As", "In", "As", "In", "As", "In", "As", "As", "In", "As", "In", "As", "In", "As", "In", "As", "In", "As", "As", "In", "In", "As", "In", "As", "In", "In", "As", "In", "As", "In", "As", "In", "As", "In", "As", "In", "As", "In", "As", "In", "As", "In", "As", "In", "As", "In", "As", "In", "As", "In", "As", "In", "As", "In", "As", "In", "As", "In", "As", "In", "As", "In", "As", "In", "As", "In", "As", "In", "As", "In", "As", "In", "As", "As", "As", "In", "In", "In", "As", "In", "As", "In", "As", "In", "As", "In", "As", "In", "As", "In", "As", "As", "Si", "In", "In", "In", "As", "As", "Re", "Re", "Si", "Re", "Si", "Si", "Si", "Si", "Si", "Si", "Si", "Si", "Re", "Re", "Si", "Si", "Si", "Re", "Re", "Re", "Re", "Re", "Re", "Re", "Re", "Re", "Re", "Si", "Si", "Si", "Si", "Si", "Si", "Si", "Si", "Si", "Si", "Si", "Si", "Re", "Re", "Re", "Re", "Re", "Re", "Re", "Re", "Re", "Re", "Re", "Re", "Si", "Si", "Si", "Si", "Si", "Si", "Si", "Si", "Si", "Si", "Si", "Si", "Re", "Re", "Re", "Re", "Re", "Re", "Re", "Re", "Re", "Re", "Re", "Re", "Si", "Si", "Si", "Si", "Si", "Si"], "cartesian_positions_angstrom": [[2.06, 3.204, -16.7], [4.874, 11.331, -16.706], [7.854, 7.281, -16.607], [7.857, 2.283, -16.204], [8.693, 4.674, -16.15], [5.876, 8.701, -16.09], [2.88, 0.592, -16.12], [5.007, 6.34, -16.083], [2.102, 10.385, -16.033], [3.034, 8.009, -15.409], [5.836, 3.919, -15.359], [5.781, 0.961, -15.286], [2.948, 4.951, -15.188], [0.115, 9.104, -15.128], [8.63, 0.01, -15.179], [1.041, 6.626, -14.744], [6.632, 10.69, -14.687], [3.886, 2.464, -14.61], [1.216, 2.559, -14.501], [4.126, 10.667, -14.453], [7.16, 6.478, -14.329], [7.87, 4.129, -13.957], [4.96, 8.42, -13.871], [2.163, 12.244, -13.878], [4.936, 5.388, -13.698], [7.551, 1.686, -13.668], [2.23, 9.228, -13.49], [2.007, 4.389, -12.963], [8.67, 10.799, -12.686], [2.73, 1.985, -12.336], [4.798, 11.863, -12.151], [6.26, 7.77, -11.985], [8.638, 6.164, -11.925], [2.135, 7.766, -11.588], [6.926, 1.089, -11.509], [4.228, 6.167, -11.343], [0.104, 10.728, -9.929], [2.042, 3.032, -9.759], [8.542, 4.617, -9.76], [6.464, 2.988, -9.742], [4.348, 10.75, -9.742], [6.555, 9.298, -9.704], [4.277, 4.429, -9.468], [2.207, 9.248, -9.471], [2.139, 1.495, -7.604], [6.51, 7.665, -7.616], [8.617, 12.211, -7.611], [8.626, 6.091, -7.549], [6.484, 1.525, -7.547], [4.339, 0.011, -7.55], [2.168, 7.586, -7.48], [4.363, 6.147, -7.468], [2.16, 3.054, -5.399], [0.0, 10.689, -5.399], [2.16, 9.162, -5.399], [0.0, 4.581, -5.399], [6.478, 3.054, -5.399], [4.319, 10.689, -5.399], [6.478, 9.162, -5.399], [4.319, 4.581, -5.399], [4.319, 6.108, -3.239], [2.16, 1.527, -3.239], [4.319, 12.216, -3.239], [2.16, 7.635, -3.239], [0.0, 6.108, -3.239], [6.478, 1.527, -3.239], [0.0, 12.216, -3.239], [6.478, 7.635, -3.239], [6.478, 9.162, -1.08], [4.319, 4.581, -1.08], [6.478, 3.054, -1.08], [4.319, 10.689, -1.08], [2.16, 9.162, -1.08], [0.0, 4.581, -1.08], [2.16, 3.054, -1.08], [0.0, 10.689, -1.08], [0.0, 0.0, 1.08], [6.478, 7.635, 1.08], [0.0, 6.108, 1.08], [6.478, 1.527, 1.08], [4.319, 0.0, 1.08], [2.16, 7.635, 1.08], [4.319, 6.108, 1.08], [2.16, 1.527, 1.08], [2.16, 3.054, 3.239], [0.0, 10.689, 3.239], [2.16, 9.162, 3.239], [0.0, 4.581, 3.239], [6.478, 3.054, 3.239], [4.319, 10.689, 3.239], [6.478, 9.162, 3.239], [4.319, 4.581, 3.239], [4.319, 6.108, 5.399], [2.16, 1.527, 5.399], [4.319, 0.0, 5.399], [2.16, 7.635, 5.399], [0.0, 6.108, 5.399], [6.478, 1.527, 5.399], [0.0, 0.0, 5.399], [6.478, 7.635, 5.399], [8.638, 10.596, 7.432], [4.293, 10.616, 7.526], [2.157, 9.115, 7.53], [6.4, 3.095, 7.51], [2.214, 3.112, 7.543], [8.62, 4.536, 7.561], [6.47, 9.13, 7.564], [4.326, 4.716, 7.732], [0.09, 12.251, 9.397], [6.357, 1.286, 9.455], [8.528, 6.041, 9.704], [2.233, 1.58, 9.709], [4.167, 11.969, 9.761], [2.078, 7.614, 9.762], [4.406, 6.294, 9.963], [6.576, 7.806, 9.877], [6.051, 2.608, 11.62], [0.477, 10.821, 11.603], [8.376, 4.408, 11.896], [1.816, 8.8, 11.795], [1.056, 2.094, 12.051], [4.144, 10.396, 12.131], [7.645, 8.679, 12.262], [5.014, 5.798, 12.59], [6.314, 12.108, 12.947], [6.462, 4.086, 13.755], [0.412, 0.084, 13.745], [5.438, 7.963, 13.705], [3.015, 8.488, 13.805], [2.869, 0.158, 13.918], [0.355, 4.914, 14.139], [1.091, 10.015, 14.409], [7.139, 1.856, 14.358], [3.488, 6.016, 14.416], [4.353, 2.893, 14.59], [0.898, 7.257, 14.411], [7.161, 10.894, 14.775], [7.494, 8.447, 15.114], [4.889, 0.334, 15.235], [1.157, 1.912, 15.333], [6.876, 6.029, 15.291], [3.934, 10.182, 15.374], [2.21, 4.149, 15.459], [4.673, 7.749, 16.088], [1.971, 11.843, 16.184], [7.863, 3.686, 16.159], [4.963, 4.736, 16.208], [7.808, 0.623, 16.313], [1.841, 8.742, 16.32], [3.493, 2.178, 16.925], [6.123, 10.372, 16.941], [0.443, 6.339, 16.823], [2.909, 6.17, 16.984], [0.017, 10.344, 17.038], [5.928, 2.213, 16.946], [4.035, 11.996, 17.539], [1.179, 3.915, 17.643], [6.779, 7.987, 17.466], [3.945, 8.984, 18.001], [1.152, 0.86, 18.062], [6.872, 4.912, 17.968], [1.119, 8.013, 18.649], [6.913, 12.116, 18.64], [4.109, 3.946, 18.597], [1.946, 10.354, 18.67], [7.754, 2.222, 18.684], [4.825, 6.297, 18.625], [7.643, 9.799, 19.394], [4.861, 1.616, 19.396], [1.892, 5.703, 19.389], [4.851, 10.832, 19.453], [2.065, 2.661, 19.483], [7.703, 6.797, 19.353], [3.334, 8.28, 20.248], [0.479, 0.133, 20.288], [6.238, 4.204, 20.235], [5.789, 8.252, 20.229], [2.937, 0.108, 20.254], [0.07, 4.163, 20.229], [6.865, 1.828, 20.908], [3.926, 5.9, 20.862], [1.044, 9.972, 20.877], [6.873, 11.015, 21.295], [4.006, 2.858, 21.275], [1.078, 6.933, 21.281], [4.024, 10.058, 21.896], [1.166, 1.909, 21.933], [6.893, 5.967, 21.871], [4.84, 0.164, 21.896], [1.939, 4.224, 21.931], [7.692, 8.29, 21.869], [1.94, 11.845, 22.721], [7.686, 3.664, 22.701], [4.77, 7.741, 22.678], [7.752, 0.627, 22.768], [4.83, 4.715, 22.734], [1.96, 8.781, 22.719], [6.241, 10.283, 23.521], [3.363, 2.161, 23.527], [0.432, 6.183, 23.513], [0.045, 10.278, 23.512], [5.822, 2.132, 23.53], [2.879, 6.183, 23.558], [1.127, 3.811, 24.218], [6.825, 7.874, 24.098], [4.027, 11.946, 24.146]]}, "structure_relaxed_in_r2scan": {"lattice_angstrom": [[8.638, 0.0, 0.0], [0.0, 12.216, 0.0], [1.839, 5.723, 41.246]], "species": ["Si", "Si", "Si", "Si", "Re", "Re", "Re", "Si", "Si", "Re", "Re", "Re", "Re", "Re", "Re", "Si", "Si", "Si", "Re", "Re", "Re", "Si", "Si", "Si", "Si", "Si", "Si", "As", "In", "As", "In", "As", "In", "As", "As", "In", "As", "In", "As", "In", "As", "In", "As", "In", "As", "As", "In", "In", "As", "In", "As", "In", "In", "As", "In", "As", "In", "As", "In", "As", "In", "As", "In", "As", "In", "As", "In", "As", "In", "As", "In", "As", "In", "As", "In", "As", "In", "As", "In", "As", "In", "As", "In", "As", "In", "As", "In", "As", "In", "As", "In", "As", "In", "As", "In", "As", "In", "As", "In", "As", "As", "As", "In", "In", "In", "As", "In", "As", "In", "As", "In", "As", "In", "As", "In", "As", "In", "As", "As", "Si", "In", "In", "In", "As", "As", "Re", "Re", "Si", "Re", "Si", "Si", "Si", "Si", "Si", "Si", "Si", "Si", "Re", "Re", "Si", "Si", "Si", "Re", "Re", "Re", "Re", "Re", "Re", "Re", "Re", "Re", "Re", "Si", "Si", "Si", "Si", "Si", "Si", "Si", "Si", "Si", "Si", "Si", "Si", "Re", "Re", "Re", "Re", "Re", "Re", "Re", "Re", "Re", "Re", "Re", "Re", "Si", "Si", "Si", "Si", "Si", "Si", "Si", "Si", "Si", "Si", "Si", "Si", "Re", "Re", "Re", "Re", "Re", "Re", "Re", "Re", "Re", "Re", "Re", "Re", "Si", "Si", "Si", "Si", "Si", "Si"], "cartesian_positions_angstrom": [[2.132, 3.103, -16.73], [4.9, 11.28, -16.696], [7.862, 7.214, -16.66], [7.86, 2.241, -16.202], [8.759, 4.551, -16.171], [5.891, 8.669, -16.109], [2.839, 0.461, -16.122], [5.012, 6.32, -16.001], [2.062, 10.346, -15.998], [3.034, 7.996, -15.425], [5.878, 3.84, -15.389], [5.713, 0.933, -15.308], [2.961, 4.878, -15.25], [0.084, 9.057, -15.2], [8.58, 0.016, -15.2], [1.068, 6.614, -14.798], [6.638, 10.705, -14.675], [3.861, 2.462, -14.668], [1.298, 2.485, -14.512], [4.142, 10.633, -14.439], [7.214, 6.426, -14.443], [7.957, 4.092, -13.953], [5.007, 8.396, -13.893], [2.076, 12.243, -13.86], [5.002, 5.279, -13.705], [7.49, 1.708, -13.667], [2.264, 9.144, -13.482], [2.008, 4.41, -12.997], [8.682, 10.708, -12.724], [2.734, 1.975, -12.314], [4.82, 12.03, -12.208], [6.285, 7.806, -11.946], [8.584, 6.218, -11.965], [2.148, 7.707, -11.564], [7.008, 1.09, -11.47], [4.279, 6.122, -11.391], [0.079, 10.758, -9.933], [2.011, 3.009, -9.812], [8.542, 4.644, -9.791], [6.46, 3.006, -9.761], [4.299, 10.808, -9.791], [6.502, 9.356, -9.705], [4.248, 4.418, -9.473], [2.174, 9.263, -9.492], [2.143, 1.521, -7.595], [6.493, 7.683, -7.614], [8.63, 12.216, -7.623], [8.618, 6.098, -7.573], [6.491, 1.536, -7.546], [4.339, 0.015, -7.58], [2.162, 7.595, -7.48], [4.353, 6.14, -7.496], [2.16, 3.054, -5.399], [0.0, 10.689, -5.399], [2.16, 9.162, -5.399], [0.0, 4.581, -5.399], [6.478, 3.054, -5.399], [4.319, 10.689, -5.399], [6.478, 9.162, -5.399], [4.319, 4.581, -5.399], [4.319, 6.108, -3.239], [2.16, 1.527, -3.239], [4.319, 12.216, -3.239], [2.16, 7.635, -3.239], [0.0, 6.108, -3.239], [6.478, 1.527, -3.239], [0.0, 12.216, -3.239], [6.478, 7.635, -3.239], [6.478, 9.162, -1.08], [4.319, 4.581, -1.08], [6.478, 3.054, -1.08], [4.319, 10.689, -1.08], [2.16, 9.162, -1.08], [0.0, 4.581, -1.08], [2.16, 3.054, -1.08], [0.0, 10.689, -1.08], [0.0, 0.0, 1.08], [6.478, 7.635, 1.08], [0.0, 6.108, 1.08], [6.478, 1.527, 1.08], [4.319, 0.0, 1.08], [2.16, 7.635, 1.08], [4.319, 6.108, 1.08], [2.16, 1.527, 1.08], [2.16, 3.054, 3.239], [0.0, 10.689, 3.239], [2.16, 9.162, 3.239], [0.0, 4.581, 3.239], [6.478, 3.054, 3.239], [4.319, 10.689, 3.239], [6.478, 9.162, 3.239], [4.319, 4.581, 3.239], [4.319, 6.108, 5.399], [2.16, 1.527, 5.399], [4.319, 0.0, 5.399], [2.16, 7.635, 5.399], [0.0, 6.108, 5.399], [6.478, 1.527, 5.399], [0.0, 0.0, 5.399], [6.478, 7.635, 5.399], [8.648, 10.595, 7.425], [4.294, 10.665, 7.579], [2.182, 9.124, 7.543], [6.422, 3.11, 7.524], [2.209, 3.135, 7.544], [8.627, 4.596, 7.598], [6.455, 9.146, 7.571], [4.335, 4.737, 7.736], [0.116, 12.245, 9.411], [6.365, 1.251, 9.42], [8.525, 6.082, 9.804], [2.255, 1.589, 9.678], [4.151, 11.924, 9.927], [2.103, 7.651, 9.778], [4.417, 6.326, 9.998], [6.579, 7.868, 9.882], [6.109, 2.566, 11.586], [0.628, 10.852, 11.62], [8.409, 4.411, 11.932], [2.027, 8.909, 11.789], [1.1, 2.129, 12.01], [4.111, 10.697, 12.571], [7.296, 9.134, 12.246], [4.985, 5.727, 12.567], [6.511, 12.042, 12.851], [6.456, 4.018, 13.733], [0.493, 0.133, 13.756], [5.439, 7.876, 13.678], [3.026, 8.452, 13.835], [2.867, 0.818, 14.12], [0.375, 4.96, 14.191], [1.144, 10.046, 14.435], [7.246, 1.834, 14.336], [3.467, 5.951, 14.414], [4.434, 2.746, 14.536], [0.846, 7.286, 14.381], [7.227, 10.909, 14.809], [7.47, 8.404, 15.147], [4.973, 0.148, 15.131], [1.076, 1.902, 15.512], [6.833, 5.983, 15.325], [3.882, 10.082, 15.482], [2.207, 4.094, 15.483], [4.683, 7.647, 16.044], [2.044, 11.801, 16.176], [7.827, 3.687, 16.14], [4.891, 4.662, 16.151], [7.786, 0.587, 16.316], [1.799, 8.7, 16.315], [3.522, 2.047, 16.883], [6.108, 10.306, 16.914], [0.425, 6.266, 16.802], [2.869, 6.149, 16.957], [0.019, 10.325, 17.021], [5.941, 2.165, 16.942], [4.103, 11.922, 17.52], [1.141, 3.898, 17.661], [6.754, 7.925, 17.472], [3.942, 8.9, 17.954], [1.165, 0.769, 18.047], [6.868, 4.842, 17.979], [1.08, 7.944, 18.656], [6.913, 12.063, 18.643], [4.029, 3.861, 18.595], [1.944, 10.264, 18.661], [7.757, 2.193, 18.68], [4.78, 6.188, 18.563], [7.675, 9.747, 19.359], [4.896, 1.563, 19.354], [1.911, 5.667, 19.36], [4.844, 10.729, 19.45], [2.021, 2.594, 19.463], [7.657, 6.742, 19.339], [3.364, 8.213, 20.21], [0.468, 0.089, 20.269], [6.185, 4.169, 20.236], [5.802, 8.209, 20.194], [2.947, 0.074, 20.194], [0.05, 4.156, 20.196], [6.889, 1.819, 20.895], [3.957, 5.835, 20.844], [1.086, 9.961, 20.881], [6.885, 10.962, 21.242], [3.975, 2.787, 21.205], [1.082, 6.887, 21.224], [4.056, 10.006, 21.894], [1.168, 1.878, 21.919], [6.868, 5.98, 21.847], [4.882, 0.128, 21.834], [1.94, 4.211, 21.891], [7.763, 8.334, 21.808], [2.018, 11.825, 22.674], [7.706, 3.682, 22.669], [4.865, 7.702, 22.612], [7.754, 0.601, 22.745], [4.799, 4.639, 22.732], [2.009, 8.706, 22.682], [6.36, 10.28, 23.526], [3.394, 2.138, 23.476], [0.43, 6.19, 23.469], [0.122, 10.299, 23.411], [5.83, 2.138, 23.451], [2.883, 6.212, 23.451], [1.126, 3.834, 24.172], [6.87, 7.836, 24.019], [4.086, 11.918, 24.078]]}}], "notes_on_the_results": {"notes": ["at electron barriers under 0.11 eV the Fermi level is inside r²SCAN's own conduction band, whose electrons may hold the barrier up", "the search could add or remove atoms at the chemical potentials given, as if from a reservoir, and the interface energy includes what that gained; had the two crystals been their only source, with pure elements left over, the same cells would give 1.90 J/m², or less if those elements reacted in turn"]}, "run_times": ["structure search with the learned potential PET-MAD, 2 runs (204 to 206 atoms): 1,468 to 1,484 s each on 16 vCPUs (AMD EPYC).", "r²SCAN relaxation in our DFT code, 2 runs (204 to 206 atoms): 600 to 1,362 s each on 60 vCPUs (AMD EPYC).", "r²SCAN single point in our DFT code (204 atoms): 397 s on 60 vCPUs (AMD EPYC).", "r²SCAN single point in our DFT code (206 atoms): 152 s on 60 vCPUs (AMD EPYC)."]}